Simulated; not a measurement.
{"formula": "Ca2MgBiN", "space_group": "P4/mmm", "property": "Seebeck coefficient against doping and temperature", "of": {"carriers": "holes"}, "method": {"name": "Boltzmann equation at a constant relaxation time, on HSE06's bands with spin–orbit coupling, as our own script fitted them to its levels and r²SCAN's", "program": "The DFT code and BoltzTraP2 26.3.1", "known_error": "In our tests on five undoped semimetals at 300 K, it had the wrong sign in two, and missed the measured coefficients by 8 to 79 μV/K, while it gave another, Fe₂VAl, a false gap of about 1 eV. In later tests with the DFT code on ScAs and WSi₂, whose bands overlap by over 1 eV, it had the right signs, and missed their small coefficients by up to 7 μV/K. Our only test on a doped crystal whose bands overlap by over 0.1 eV in r²SCAN was Cu₃SbSe₄, which is really a semiconductor, and there it missed measured coefficients by up to 370 μV/K."}, "notes": ["BoltzTraP2 interpolated the bands from 440 k-points that symmetry leaves distinct, and misses further points near the edges by about 1 meV.", "Each mass is that of one parabolic band with as many holes and the same conductivity or Seebeck coefficient. Those are of the holes alone, and count the undoped crystal's own among them.", "The values without an axis are for grains of all orientations side by side.", "While one sign of carrier conducts, the coefficient depends on how the relaxation time changes with energy, and not on its length. The second set of values has scattering in proportion to the density of states, which in doped crystals missed measurements by more, nearly always falling short, and sometimes had the wrong sign. Among undoped semimetals it had the measured sign in CoSi, NbP, NbAs, TaAs and ScAs, but on r²SCAN's bands not in Fe₂VAl.", "Doping only moves the Fermi level in the static crystal's bands, which is crude at 10²¹ per cm³. Phonon drag and polarons are left out, and whether the crystal can be so doped or so heated isn't calculated."], "caution": "Some of these results are doubtful; see the notes after them.", "structure": {"cell": {"a": 4.936, "c": 4.358}, "sites": [["Ca", "2e", 0, 0.5, 0.5], ["Mg", "1a", 0, 0, 0], ["Bi", "1c", 0.5, 0.5, 0], ["N", "1b", 0, 0, 0.5]], "relaxed_in": "r²SCAN", "starting_structure": "a calculated one from the Alexandria database"}, "values": {"net_doping_per_cm3": [1e+18, 1e+19, 1e+20, 1e+21], "seebeck_coefficient_microvolt_per_K": {"300 K": [24, 34, 38, 18], "600 K": [14, 26, 65, 34], "900 K": [6, 16, 71, 50]}, "seebeck_coefficient_with_scattering_by_density_of_states_microvolt_per_K": {"300 K": [-68, -65, 16, -11], "600 K": [-47, -50, -8, -16], "900 K": [-30, -32, -20, -17]}, "seebeck_coefficient_by_axis_microvolt_per_K": {"a": {"300 K": [3, 11, 16, 23], "600 K": [-22, -13, 27, 42], "900 K": [-45, -38, 20, 58]}, "c": {"300 K": [55, 65, 54, 15], "600 K": [64, 75, 91, 30], "900 K": [73, 82, 109, 46]}}, "conductivity_over_relaxation_time_1e18_per_ohm_m_s": {"300 K": [6.5, 6.9, 12, 54], "600 K": [8.0, 8.2, 12, 54], "900 K": [10, 10, 13, 52]}, "conductivity_over_relaxation_time_by_axis_1e18_per_ohm_m_s": {"a": {"300 K": [5.7, 5.8, 7.6, 29], "600 K": [6.9, 6.8, 7.6, 28], "900 K": [8.5, 8.3, 8.2, 27]}, "c": {"300 K": [7.9, 8.9, 21, 110], "600 K": [10, 11, 22, 110], "900 K": [13, 14, 23, 100]}}, "undoped_seebeck_coefficient_microvolt_per_K": {"300 K": 23, "600 K": 13, "900 K": 5}, "undoped_seebeck_coefficient_with_scattering_by_density_of_states_microvolt_per_K": {"300 K": -68, "600 K": -47, "900 K": -30}, "undoped_seebeck_coefficient_by_axis_microvolt_per_K": {"a": {"300 K": 2, "600 K": -23, "900 K": -46}, "c": {"300 K": 53, "600 K": 62, "900 K": 72}}, "undoped_conductivity_over_relaxation_time_1e18_per_ohm_m_s": {"300 K": 6.4, "600 K": 8.0, "900 K": 10}, "undoped_conductivity_over_relaxation_time_by_axis_1e18_per_ohm_m_s": {"a": {"300 K": 5.7, "600 K": 6.9, "900 K": 8.5}, "c": {"300 K": 7.8, "600 K": 10, "900 K": 13}}, "undoped_carriers_of_each_sign_per_cm3": {"300 K": 1.6e+19, "600 K": 2.4e+19, "900 K": 3.7e+19}, "fermi_level_below_the_valence_band_top_eV": {"300 K": [0.02, 0.04, 0.13, 0.59], "600 K": [0.0, 0.01, 0.12, 0.58], "900 K": [-0.02, 0.0, 0.11, 0.56]}, "conductivity_mass_in_electron_masses": {"300 K": [0.23, 0.23, 0.28, 0.52], "600 K": [0.27, 0.27, 0.3, 0.52], "900 K": [0.3, 0.3, 0.32, 0.54]}, "seebeck_mass_in_electron_masses": {"300 K": [0.54, 0.53, 0.44, 0.58], "600 K": [0.48, 0.48, 0.44, 0.57], "900 K": [0.46, 0.46, 0.44, 0.56]}, "highest_power_factor_over_relaxation_time_1e10_W_per_m_K2_s": {"300 K": 1.8, "600 K": 6.3, "900 K": 13}, "doping_at_that_power_factor_per_cm3": {"300 K": 6e+19, "600 K": 1e+21, "900 K": 1e+21}, "seebeck_coefficient_at_that_power_factor_microvolt_per_K": {"300 K": 43, "600 K": 34, "900 K": 50}, "overlap_of_these_bands_eV": 0.27}, "ground_state": {"method": "r²SCAN", "program": "dft", "energy_above_hull_meV_per_atom": 43, "magnetic_order": "none"}, "notes_on_the_results": {"notes": ["The bands are r²SCAN's, corrected by a fit to HSE06's own levels at 48 k-points. Near the edges the fit misses a point that is left out of it by about 4 meV, on average.", "The bands have an overlap of 0.27 eV, against an overlap of 0.24 eV in r²SCAN with spin–orbit coupling. A narrow gap or an overlap can change much with the method, and these results with it.", "Within 0.3 eV of their top, the valence bands have maxima at a point near k = (0.11, 0, 0) (4 valleys). Here k is in the reciprocal axes of the conventional cell. Valleys with a barrier of under 15 meV between them count as one.", "If the real crystal has a gap, even HSE06 may leave it too narrow or closed, since the structure was relaxed without one, which can move the bonds that set it.", "The undoped crystal's own electrons and holes change the coefficient by 10 μV/K or more up to 10²⁰ per cm³ at 300 K, up to 10²⁰ at 600 K and up to 10²⁰ at 900 K, and the second set's often at heavier doping and lower temperature too. Those values hang on the overlap, and on giving electrons and holes the same relaxation time.", "The undoped values hang on the overlap, and the coefficient above all on the assumption that electrons and holes have the same relaxation time. At 300, 600 and 900 K the two sets disagree even in its sign, so the bands alone don't settle it.", "The highest power factor is sought among the dopings of 10¹⁷ to 10²¹ per cm³ that give the coefficient the carriers' own sign, and leave the Fermi level within 0.5 eV of the overlap. At 600 and 900 K it is still rising at one of those limits. At 300, 600 and 900 K its coefficient is under 100 μV/K in size, so the carriers' own conduction of heat would leave a poor thermoelectric.", "The remaining notes are on the crystal's structure and ground state.", "The ground state's bands, in r²SCAN, touch or overlap only slightly, and that functional can close a real gap."]}, "run_times": {"this_property": ["r²SCAN+SOC single point with band energies, 3 runs (5 atoms, 180 k-points): from 10 s (bands at 18 k-points) to 40 s (bands at 48 k-points) on 4 vCPUs (Intel Xeon), summing to 66 s.", "r²SCAN+SOC single point with band energies, 3 runs (5 atoms, 180 k-points): from 8 s (bands at 244 k-points) to 12 s (bands at 90 k-points) on 16 vCPUs (Intel Xeon), summing to 31 s.", "Gaussian-process model of a hybrid's correction to the bands, 3 runs: 1 s each on 4 vCPUs (AMD EPYC), summing to 3 s.", "HSE06+SOC single point with band energies, 2 runs (5 atoms, 5×5×5 k-mesh, light settings): 58 s (bands at 12 k-points) and 65 s (bands at 18 k-points) on 16 vCPUs (Intel Xeon).", "BoltzTraP2, band interpolation and Boltzmann transport (5 atoms, 5 bands, 440 irreducible k-points): 13 s on 4 vCPUs (AMD EPYC).", "BoltzTraP2, band interpolation and search for valleys (5 atoms, 5 bands, 440 irreducible k-points): 11 s on 4 vCPUs (AMD EPYC).", "Together these used 47 vCPU-minutes."]}}